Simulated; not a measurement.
{"formula": "CsRb2BiBr6", "space_group": "P2_1/c", "property": "electric field gradients and quadrupole couplings", "method": {"name": "r²SCAN+rVV10", "program": "dft", "known_error": "In our tests on 74 crystals, 83 quadrupole couplings of various elements lay typically 10% from the measured ones, and within 25% four times in five, though small ones can be far off."}, "notes": ["The gradients are for atoms at rest. Vzz is the tensor's principal value of largest size. A coupling is the size of eQVzz/h, for the isotope's tabulated quadrupole moment Q (Stone, IAEA, INDC(NDS)-0833, 2021, and for Bi arXiv:2503.19488). A site's number counts its element's sites in the structure's order. The gradients are calculated with harder PAW data than usual, which can change the gradients at elements other than Bi by about a tenth.", "Spin–orbit coupling is left out, which can move the gradients at and beside Bi. In our tests it moved some heavy elements' by next to nothing, and Bi's in Bi₂Se₃ by over half.", "The remaining notes are on the crystal's structure and ground state.", "Without spin–orbit coupling, the gap in r²SCAN+rVV10 of a compound of Pb, Bi or Po can be far wider than the real one, as it is in PbTe and Bi₂Te₃.", "With spin–orbit coupling a gap in r²SCAN+rVV10 is usually too narrow, so it needn't be nearer the real one than the gap without."], "values": {"sites": {"Cs": {"Vzz_1e21_V_per_m2": 5.51, "asymmetry": 0.79, "isotope": "133Cs", "quadrupole_coupling_size_MHz": 0.457, "highest_NQR_line_MHz": 0.091}, "Rb": {"Vzz_1e21_V_per_m2": 2.8, "asymmetry": 0.45, "isotope": "87Rb", "quadrupole_coupling_size_MHz": 9.04, "highest_NQR_line_MHz": 4.67}, "Bi": {"Vzz_1e21_V_per_m2": -5.15, "asymmetry": 0.6, "Vzz_axis": "towards a neighbouring Br", "isotope": "209Bi", "quadrupole_coupling_size_MHz": 52.6, "highest_NQR_line_MHz": 8.5}, "Br1": {"Vzz_1e21_V_per_m2": 19.7, "asymmetry": 0.12, "isotope": "79Br", "quadrupole_coupling_size_MHz": 147, "highest_NQR_line_MHz": 73.8}, "Br2": {"Vzz_1e21_V_per_m2": 22.3, "asymmetry": 0.18, "isotope": "79Br", "quadrupole_coupling_size_MHz": 166, "highest_NQR_line_MHz": 83.7}, "Br3": {"Vzz_1e21_V_per_m2": 20.4, "asymmetry": 0.17, "isotope": "79Br", "quadrupole_coupling_size_MHz": 152, "highest_NQR_line_MHz": 76.6}}}, "structure": {"cell": {"a": 7.993, "b": 8.932, "c": 13.145, "beta": 121.71}, "sites": [["Cs", "2a", 0, 0, 0], ["Rb", "4e", 0.2, 0.088, 0.7387], ["Bi", "2d", 0.5, 0, 0.5], ["Br", "4e", 0.1551, 0.1619, 0.4482], ["Br", "4e", 0.2637, 0.7333, 0.4051], ["Br", "4e", 0.4345, 0.0836, 0.2718]], "relaxed_in": "r²SCAN+rVV10", "starting_structure": "a calculated one from the Alexandria database"}, "ground_state": {"method": "r²SCAN+rVV10", "program": "dft", "energy_above_hull_meV_per_atom": 38, "magnetic_order": "none"}, "notes_on_the_results": {"notes": ["By Löwdin's projections, Bi's p orbital along the axis of Vzz holds 0.67 electrons, and the two across it 0.66 each on average. These counts move charge from anions to cations, so they compare only between sites with like neighbours, and to about 0.03 electron. In our tests an imbalance of under 0.2 electron followed the gradient poorly."]}, "run_times": {"this_property": ["r²SCAN+rVV10 single point with electric field gradients (20 atoms, 60 k-points, 800 eV cutoff): 88 s on 16 vCPUs (Intel Xeon).", "r²SCAN+rVV10 single point (20 atoms, 60 k-points): 16 s on 16 vCPUs (AMD EPYC).", "Together these used 28 vCPU-minutes."]}}